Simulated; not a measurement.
{"material": "Hf0.5Zr0.5O2 with S on 6.25% of the anion sites, stress-free", "wanted": "its permittivity, stiffness and piezoelectric constants", "series": ["Hf0.5Zr0.5O2 with n S on anion sites, in a cell of 32 formula units, stress-free: the number n changes", "Fluorite oxides with 4 S on anion sites, in a cell of 32 formula units, stress-free: the host changes"], "method": "Plane-wave PAW DFT in our DFT code, at 0 K, in a neutral periodic cell of 32 formula units, Hf16Zr16O60S4, with a smooth cutoff centred at 570 eV (510 in HSE06). Structures were searched with the learned potential PET-MAD, and relaxed on the forces of r²SCAN+rVV10. The cations are in one fixed quasi-random arrangement. Vacancies and guest anions are on the lowest sites that a search of each stress-free phase found. The search for the tetragonal phase leans against forms in which Hf and Zr lose their eighth bond, so such a form can lie lower. The cell's edges are relaxed and its angles held, but for the monoclinic one. Values in r²SCAN, PBEsol, LDA and HSE06 are each relaxed again in that functional, on its own lattice. Gaps are between the last filled and the first empty level on four k-points that include Γ, after a search for lower electronic states. Optical permittivities and Born charges are by perturbation theory, on k-points that our DFT code refines. The ions' harmonic response, the stiffness and the Berry phases are by finite differences on the k-point (¼, ¼, ¼), and in HSE06 on those four points.", "definitions": "Permittivities are relative and at fixed strain, stiffnesses are at fixed field, and piezoelectric constants are the proper ones. All are those of one domain, with no part from moving walls, hopping defects or a change of phase. Axes 1, 2 and 3 are x, y and z, which lie along or near each cell's a, b and c. In the polar phase a is the long axis, and c points along the polarisation as counted from the fluorite structure. The tetragonal phase has a cell like the fluorite's, and its fourfold axis is that of its largest shift, which is usually a. d33f is along c, with the plane across it clamped. A mean is a third of the trace. The effective polar frequency is that at which one vibration with all the Born charges' strength would give the ions' part of the permittivity. The shifts are means along axis 3, for a field or a strain along it, and linearity is tested only there. Coordinations are Hoppe's effective ones.", "known_errors": ["Mean errors of r²SCAN+rVV10 against measurements at room temperature, with marks that were set beforehand: monoclinic and polar fluorites' static permittivity, 17% on 4 values (mark 25%); bulk yttria-stabilised zirconia's static permittivity, 21% on 4 values (mark 20%) and 44% on 1 change with doping, which misses; doped tetragonal and cubic films' static permittivity, 41% on 6 values (mark 25%), which misses; yttria-stabilised zirconia's optical permittivity, 9% on 1 value (mark 10%).", "For HfO2 and its alloys alone, the sizes were off by these amounts: static permittivity −31 to +145% (8 values).", "For ZrO2 and its alloys alone, the sizes were off by these amounts: static permittivity −11 to +27% (6 values); optical permittivity +9% (1 value).", "Laboratories differ by up to about half on these permittivities. Stiffnesses, piezoelectric constants, strained films and uncompensated vacancies weren't checked against measurements.", "Against denser k-meshes, in one or two doped cells, the semilocal permittivities, stiffnesses and e33 moved by 0.2% at most, and the shears' e by under 2%, but the one k-point splits tetragonal HfO2's two equal principal values by up to 6%.", "In 16 polar cells VASP, along our DFT code's patterns of shifts, differed on average by 2.9% in the ions' part of ε33, 3.7% in e33 and 0.6% in C33.", "In 3 doped hafnias, the standard deviation between two or three quasi-random arrangements was 0 to 2% in the monoclinic phase's mean static permittivity, 1 to 5% in the polar one's, 18 to 39% in the tetragonal one's and 7 to 43% in e33.", "In 5 doped zirconias, the standard deviation between two or three quasi-random arrangements was 0 to 1% in the monoclinic phase's mean static permittivity, 1 to 10% in the polar one's, 2 to 7% in the tetragonal one's and 3 to 32% in e33."], "doubts": ["Some of these results are doubtful; see the notes after them."], "phases": {"polar orthorhombic (Pca2₁)": {"mean_static_permittivity": {"r²SCAN+rVV10": 25.6, "r²SCAN": 26.3, "PBEsol": 26.6, "LDA": 25.2, "HSE06": 25.2}, "static_permittivity_11_22_33": {"r²SCAN+rVV10": [22.0, 25.0, 29.8], "r²SCAN": [22.9, 26.1, 29.9], "PBEsol": [23.2, 26.8, 29.6], "LDA": [21.7, 25.3, 28.5], "HSE06": [21.8, 25.0, 28.7]}, "mean_optical_permittivity": {"r²SCAN+rVV10": 5.32, "r²SCAN": 5.29, "PBEsol": 5.82, "LDA": 5.84, "HSE06": 4.93}, "e33_C_per_m2": {"r²SCAN+rVV10": -1.83, "r²SCAN": -1.55, "PBEsol": -1.68, "LDA": -2.03, "HSE06": -1.53}, "e31_C_per_m2": {"r²SCAN+rVV10": -1.09, "r²SCAN": -1.34, "PBEsol": -1.01, "LDA": -0.75, "HSE06": -1.4}, "e32_C_per_m2": {"r²SCAN+rVV10": -1.54, "r²SCAN": -1.55, "PBEsol": -1.4, "LDA": -1.35, "HSE06": -1.5}, "e15_C_per_m2": {"r²SCAN+rVV10": -0.09, "r²SCAN": -0.14, "PBEsol": -0.08, "LDA": -0.03, "HSE06": -0.16}, "e24_C_per_m2": {"r²SCAN+rVV10": 0.68, "r²SCAN": 0.71, "PBEsol": 0.73, "LDA": 0.73, "HSE06": 0.66}, "d33_pm_per_V": {"r²SCAN+rVV10": -4.8, "r²SCAN": -3.3, "PBEsol": -4.5, "LDA": -6.2, "HSE06": -3.1}, "d31_pm_per_V": {"r²SCAN+rVV10": -0.4, "r²SCAN": -1.7, "PBEsol": -0.4, "LDA": 1.1, "HSE06": -2.1}, "d32_pm_per_V": {"r²SCAN+rVV10": -2.6, "r²SCAN": -2.6, "PBEsol": -2.4, "LDA": -2.2, "HSE06": -2.3}, "d15_pm_per_V": {"r²SCAN+rVV10": -1.0, "r²SCAN": -1.5, "PBEsol": -0.8, "LDA": -0.1, "HSE06": -1.8}, "d24_pm_per_V": {"r²SCAN+rVV10": 13.4, "r²SCAN": 13.7, "PBEsol": 15.6, "LDA": 15.9, "HSE06": 12.4}, "d33f_pm_per_V": {"r²SCAN+rVV10": -5.94, "r²SCAN": -4.89, "PBEsol": -5.6, "LDA": -6.72, "HSE06": -4.62}, "C11_C22_C33_GPa": {"r²SCAN+rVV10": [386, 359, 315], "r²SCAN": [367, 355, 318], "PBEsol": [371, 345, 305], "LDA": [401, 364, 314], "HSE06": [364, 363, 326]}, "C23_C13_C12_GPa": {"r²SCAN+rVV10": [126, 114, 161], "r²SCAN": [123, 106, 149], "PBEsol": [123, 114, 157], "LDA": [132, 129, 175], "HSE06": [124, 102, 146]}, "C44_C55_C66_GPa": {"r²SCAN+rVV10": [52, 86, 128], "r²SCAN": [53, 81, 123], "PBEsol": [48, 81, 122], "LDA": [48, 89, 131], "HSE06": [56, 80, 124]}, "Hill_bulk_and_shear_moduli_GPa": {"r²SCAN+rVV10": [205, 92], "r²SCAN": [199, 91], "PBEsol": [199, 87], "LDA": [214, 90], "HSE06": [199, 92]}, "gap_eV": {"r²SCAN+rVV10": 2.97, "r²SCAN": 2.97, "PBEsol": 2.5, "LDA": 2.42, "HSE06": 3.78}, "lattice_constants_A": {"r²SCAN+rVV10": [5.326, 5.085, 5.106], "r²SCAN": [5.339, 5.098, 5.127], "PBEsol": [5.316, 5.077, 5.097], "LDA": [5.275, 5.04, 5.05], "HSE06": [5.328, 5.092, 5.121]}, "what_explains_them_in_r²SCAN+rVV10": {"volume_per_cation_site_A3": 34.57, "density_g_per_cm3": 8.11, "by_element": {"Hf": {"coordination": 6.5, "bond_A": 2.145, "bader_charge_e": 2.7, "mean_born_charge_e": 5.24, "shift_against_O_pm_per_MV_per_cm": 0.99, "shift_against_O_pm_per_percent_of_strain": -1.13}, "Zr": {"coordination": 6.4, "bond_A": 2.156, "bader_charge_e": 2.65, "mean_born_charge_e": 5.33, "shift_against_O_pm_per_MV_per_cm": 1.07, "shift_against_O_pm_per_percent_of_strain": -1.18}, "O": {"coordination": 3.4, "bond_A": 2.143, "bader_charge_e": -1.35, "mean_born_charge_e": -2.69}, "S": {"coordination": 3.9, "bond_A": 2.553, "bader_charge_e": -1.15, "mean_born_charge_e": -1.98, "shift_against_O_pm_per_MV_per_cm": -0.4, "shift_against_O_pm_per_percent_of_strain": 1.08}}, "largest_shear_stress_that_the_held_shape_leaves_GPa": 1.2, "anions'_mean_polar_shift_A": 0.359, "vacancies'_and_guest_anions'_sites": [{"what": "S", "bonded_sites": ["Hf", "Hf", "Zr"]}, {"what": "S", "bonded_sites": ["Hf", "Zr", "Zr"]}, {"what": "S", "bonded_sites": ["Hf", "Zr", "Zr"]}, {"what": "S", "bonded_sites": ["Hf", "Hf", "Zr"]}], "effective_polar_frequency_per_cm": 286, "ions'_part_of_the_permittivity_33": {"linear": 24.7, "between fields of ±1 MV/cm": 24.8}, "with_the_ions_clamped": {"e33_C_per_m2": 0.52, "C33_GPa": 386}, "ions'_part_of_e33_C_per_m2": {"linear": -2.35, "between strains of ±0.5%": -2.36}}}, "tetragonal (P4₂/nmc)": {"mean_static_permittivity": {"r²SCAN+rVV10": 35.5, "r²SCAN": 40.0, "PBEsol": 36.6, "LDA": 31.6, "HSE06": 43.0}, "static_permittivity's_principal_values": {"r²SCAN+rVV10": [20.3, 37.2, 49.1], "r²SCAN": [20.9, 38.2, 60.9], "PBEsol": [21.6, 37.5, 50.8], "LDA": [22.1, 35.6, 37.2], "HSE06": [20.9, 35.9, 72.1]}, "mean_optical_permittivity": {"r²SCAN+rVV10": 5.23, "r²SCAN": 5.19, "PBEsol": 5.73, "LDA": 5.8, "HSE06": 4.84}, "Hill_bulk_and_shear_moduli_GPa": {"r²SCAN+rVV10": [181, 61]}, "gap_eV": {"r²SCAN+rVV10": 2.75, "r²SCAN": 2.79, "PBEsol": 2.28, "LDA": 2.03, "HSE06": 3.6}, "lattice_constants_A": {"r²SCAN+rVV10": [5.29, 5.146, 5.17], "r²SCAN": [5.319, 5.158, 5.181], "PBEsol": [5.272, 5.138, 5.163], "LDA": [5.197, 5.1, 5.117], "HSE06": [5.313, 5.15, 5.175]}, "share_of_Hf_and_Zr_with_eight_bonds_of_those_that_vacancies_allow": {"r²SCAN+rVV10": 0.38, "r²SCAN": 0.38, "PBEsol": 0.38, "LDA": 0.44, "HSE06": 0.34}, "what_explains_them_in_r²SCAN+rVV10": {"volume_per_cation_site_A3": 35.18, "density_g_per_cm3": 7.971, "by_element": {"Hf": {"coordination": 6.2, "bond_A": 2.132, "bader_charge_e": 2.7, "mean_born_charge_e": 5.27, "shift_against_O_pm_per_MV_per_cm": 1.63}, "Zr": {"coordination": 6.1, "bond_A": 2.153, "bader_charge_e": 2.65, "mean_born_charge_e": 5.31, "shift_against_O_pm_per_MV_per_cm": 1.41}, "O": {"coordination": 3.3, "bond_A": 2.139, "bader_charge_e": -1.35, "mean_born_charge_e": -2.69}, "S": {"coordination": 3.8, "bond_A": 2.564, "bader_charge_e": -1.14, "mean_born_charge_e": -1.94, "shift_against_O_pm_per_MV_per_cm": 0.23}}, "largest_shear_stress_that_the_held_shape_leaves_GPa": 0.8, "anions'_mean_tetragonal_shift_along_a_b_c_A": [0.36, 0.03, 0.01], "vacancies'_and_guest_anions'_sites": [{"what": "S", "bonded_sites": ["Hf", "Hf", "Zr", "Zr"]}, {"what": "S", "bonded_sites": ["Hf", "Zr", "Zr", "Zr"]}, {"what": "S", "bonded_sites": ["Hf", "Zr", "Zr", "Zr"]}, {"what": "S", "bonded_sites": ["Hf", "Zr", "Zr", "Zr"]}], "effective_polar_frequency_per_cm": 232, "ions'_part_of_the_permittivity_33": {"linear": 35.0, "between fields of ±1 MV/cm": 35.2}}}, "monoclinic (P2₁/c)": {"mean_static_permittivity": {"r²SCAN+rVV10": 20.7, "r²SCAN": 21.4, "PBEsol": 21.8, "LDA": 20.6, "HSE06": 20.5}, "static_permittivity's_principal_values": {"r²SCAN+rVV10": [17.5, 21.4, 23.3], "r²SCAN": [18.0, 22.1, 24.0], "PBEsol": [18.2, 22.4, 24.9], "LDA": [17.2, 21.1, 23.5], "HSE06": [17.6, 21.0, 22.8]}, "mean_optical_permittivity": {"r²SCAN+rVV10": 5.22, "r²SCAN": 5.18, "PBEsol": 5.69, "LDA": 5.72, "HSE06": 4.82}, "Hill_bulk_and_shear_moduli_GPa": {"r²SCAN+rVV10": [184, 93]}, "gap_eV": {"r²SCAN+rVV10": 2.65, "r²SCAN": 2.67, "PBEsol": 2.18, "LDA": 2.09, "HSE06": 3.45}, "lattice_constants_A": {"r²SCAN+rVV10": [5.213, 5.164, 5.297], "r²SCAN": [5.242, 5.187, 5.301], "PBEsol": [5.215, 5.161, 5.287], "LDA": [5.164, 5.114, 5.251], "HSE06": [5.242, 5.194, 5.283]}, "what_explains_them_in_r²SCAN+rVV10": {"angles_deg": [90.0, 90.0, 98.6], "volume_per_cation_site_A3": 35.25, "density_g_per_cm3": 7.954, "by_element": {"Hf": {"coordination": 6.6, "bond_A": 2.146, "bader_charge_e": 2.7, "mean_born_charge_e": 5.26, "shift_against_O_pm_per_MV_per_cm": 0.58}, "Zr": {"coordination": 6.4, "bond_A": 2.157, "bader_charge_e": 2.64, "mean_born_charge_e": 5.25, "shift_against_O_pm_per_MV_per_cm": 0.58}, "O": {"coordination": 3.4, "bond_A": 2.145, "bader_charge_e": -1.35, "mean_born_charge_e": -2.67}, "S": {"coordination": 3.8, "bond_A": 2.576, "bader_charge_e": -1.15, "mean_born_charge_e": -2.01, "shift_against_O_pm_per_MV_per_cm": 0.01}}, "largest_shear_stress_that_the_held_shape_leaves_GPa": 0.2, "vacancies'_and_guest_anions'_sites": [{"what": "S", "bonded_sites": ["Hf", "Zr", "Zr"]}, {"what": "S", "bonded_sites": ["Zr", "Zr", "Zr"]}, {"what": "S", "bonded_sites": ["Hf", "Zr", "Zr"]}, {"what": "S", "bonded_sites": ["Hf", "Hf", "Zr"]}], "effective_polar_frequency_per_cm": 324, "ions'_part_of_the_permittivity_33": {"linear": 16.0, "between fields of ±1 MV/cm": 16.0}}}}, "changes": {"from": "Hf0.5Zr0.5O2, stress-free", "the polar phase's mean static permittivity": {"r²SCAN+rVV10": 2.7, "r²SCAN": 2.7, "PBEsol": 2.4, "LDA": 2.5, "HSE06": 2.5, "methods_agree_on_the_sign": "yes"}, "the polar phase's e33, in C/m²": {"r²SCAN+rVV10": -0.31, "r²SCAN": -0.18, "PBEsol": -0.24, "LDA": -0.42, "HSE06": -0.18, "methods_agree_on_the_sign": "yes"}, "the polar phase's d33 with its plane clamped, in pm/V": {"r²SCAN+rVV10": -2.06, "r²SCAN": -1.41, "PBEsol": -1.78, "LDA": -2.56, "HSE06": -1.3, "methods_agree_on_the_sign": "yes"}, "the tetragonal phase's mean static permittivity": {"r²SCAN+rVV10": -24.7, "r²SCAN": -37.3, "PBEsol": -26.8, "LDA": -14.6, "HSE06": -19.9, "methods_agree_on_the_sign": "yes"}, "the monoclinic phase's mean static permittivity": {"r²SCAN+rVV10": 2.2, "r²SCAN": 2.6, "PBEsol": 2.4, "LDA": 2.1, "HSE06": 2.4, "methods_agree_on_the_sign": "yes"}}, "r²SCAN+rVV10_structure_of_the_polar_phase": {"cell_A": [[10.652, 0.0, 0.0], [0.0, 10.17, 0.0], [0.0, 0.0, 10.213]], "fractional_positions": {"Hf": "0.9868 0.9929 0.9998; 0.9819 0.9943 0.4924; 0.0174 0.7623 0.2486; 0.9816 0.4948 0.4920; 0.9937 0.2659 0.7404; 0.7337 0.7630 0.4937; 0.7340 0.2638 0.4939; 0.5299 0.7885 0.7456; 0.5196 0.7581 0.2547; 0.4881 0.4870 0.0150; 0.4824 0.4979 0.4974; 0.5296 0.2892 0.7459; 0.2697 0.9892 0.2586; 0.2388 0.7582 0.0175; 0.2303 0.7486 0.4920; 0.2386 0.2573 0.0164", "Zr": "0.9917 0.7637 0.7393; 0.9879 0.4933 0.0014; 0.0170 0.2605 0.2482; 0.7671 0.0036 0.7499; 0.7677 0.9944 0.2469; 0.7370 0.7606 0.0004; 0.7667 0.5023 0.7506; 0.7668 0.4954 0.2468; 0.7375 0.2609 0.0004; 0.4882 0.9876 0.0151; 0.4827 0.9974 0.4980; 0.5191 0.2581 0.2558; 0.2572 0.9359 0.7458; 0.2579 0.4373 0.7451; 0.2698 0.4907 0.2594; 0.2297 0.2474 0.4933", "O": "0.8677 0.8632 0.8721; 0.8748 0.8675 0.6170; 0.8684 0.8583 0.3699; 0.8879 0.8564 0.1212; 0.9338 0.5926 0.8194; 0.8200 0.6013 0.5712; 0.9362 0.5910 0.3105; 0.8174 0.5886 0.0629; 0.8679 0.3612 0.8713; 0.8747 0.3661 0.6181; 0.8670 0.3601 0.3705; 0.8861 0.3564 0.1213; 0.9340 0.0943 0.8189; 0.8176 0.0999 0.5688; 0.9363 0.0893 0.3113; 0.8181 0.0881 0.0630; 0.6298 0.9029 0.8841; 0.6379 0.9001 0.6211; 0.6189 0.8986 0.3745; 0.6347 0.8910 0.1288; 0.6912 0.6776 0.8105; 0.5686 0.6708 0.5476; 0.6910 0.6664 0.3123; 0.5700 0.6596 0.0680; 0.6294 0.4032 0.8849; 0.6370 0.4016 0.6213; 0.6191 0.4004 0.3755; 0.6340 0.3925 0.1281; 0.6906 0.1783 0.8093; 0.5674 0.1729 0.5450; 0.6922 0.1661 0.3117; 0.5707 0.1605 0.0653; 0.3796 0.8408 0.8887; 0.3787 0.8366 0.6189; 0.3708 0.8475 0.3749; 0.3837 0.8526 0.1336; 0.3057 0.5705 0.5219; 0.4447 0.5828 0.3070; 0.3214 0.5872 0.0688; 0.3800 0.3410 0.8885; 0.3803 0.3395 0.6184; 0.3713 0.3491 0.3758; 0.3843 0.3533 0.1322; 0.3043 0.0683 0.5199; 0.4433 0.0811 0.3040; 0.3196 0.0865 0.0697; 0.1123 0.8889 0.8803; 0.1181 0.8955 0.6173; 0.1181 0.8958 0.3730; 0.1365 0.8989 0.1284; 0.0566 0.6673 0.5453; 0.1872 0.6675 0.3037; 0.0690 0.6626 0.0683; 0.1119 0.3872 0.8788; 0.1166 0.3970 0.6186; 0.1172 0.3952 0.3733; 0.1372 0.3975 0.1275; 0.0537 0.1679 0.5478; 0.1872 0.1653 0.3031; 0.0689 0.1613 0.0649", "S": "0.4544 0.5649 0.7777; 0.4546 0.0640 0.7741; 0.1995 0.6669 0.7858; 0.2004 0.1672 0.7830"}}, "notes_on_the_results": {"doubts": ["In every method the tetragonal cell has distorted with the cell's own period, and only 34 to 44% of the Hf and Zr that could have eight bonds keep them. That can halve its permittivity."]}, "run_times": ["one phase's search with PET-MAD, and its r²SCAN+rVV10 relaxations in our DFT code, 6 runs (96 atoms): 880 to 10,066 s each on 8 vCPUs (AMD EPYC, Intel Xeon).", "r²SCAN+rVV10 relaxations and responses to fields and strains, for 3 phases, in our DFT code (96 atoms): 5,422 s on 16 vCPUs (Intel Xeon 6975P-C).", "the phases relaxed again in r²SCAN, in our DFT code, with steps from PET-MAD (96 atoms): 402 s on 8 vCPUs (Intel Xeon).", "r²SCAN relaxations and responses to fields and strains, for 3 phases, in our DFT code (96 atoms): 1,741 s on 16 vCPUs (AMD EPYC).", "the phases relaxed again in PBEsol, in our DFT code, with steps from PET-MAD (96 atoms): 258 s on 8 vCPUs (AMD EPYC).", "PBEsol relaxations and responses to fields and strains, for 3 phases, in our DFT code (96 atoms): 1,323 s on 16 vCPUs (AMD EPYC).", "the phases relaxed again in LDA, in our DFT code, with steps from PET-MAD (96 atoms): 216 s on 8 vCPUs (Intel Xeon).", "LDA relaxations and responses to fields and strains, for 3 phases, in our DFT code (96 atoms): 1,350 s on 16 vCPUs (Intel Xeon).", "HSE06 relaxations and responses to fields and strains, for 3 phases, in our DFT code (96 atoms): 19,334 s on 16 vCPUs (Intel Xeon)."]}